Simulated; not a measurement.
{"formula": "MgCN2", "space_group": "P6_3/mmc", "property": "point defect", "of": {"defect": "Zn on Mg's site"}, "method": {"name": "r²SCAN supercell at one k-point, searched from several starting structures in PBEsol, corrected for its size, and set against HSE06's band edges", "program": "VASP 6.6.1, with our DFT code for the band edges and the permittivity, and pydefect 0.10.1 for the correction"}, "notes": ["Charges from +2 to −2 were calculated, in a supercell of 72 atoms whose images lie 9.8 Å apart. There, at one mean-value k-point, away from Γ, VASP relaxed 14 defect structures with PBEsol, and then, with r²SCAN, the best at each charge that the defect held. A relaxation stops, often at its first step in the second functional, once it is predicted to gain under 4 meV more in the first or 8 meV in the second, and that gain is counted. One that runs out of steps may have up to 50 meV left. The size correction (after Kumagai and Oba) uses a static permittivity of 6.0 to 12.1 by axis.", "N₂ is taken as no richer than at 1000 K and 1 bar, and all else is at 0 K.", "The remaining notes are on the crystal's structure and ground state.", "The gap in r²SCAN is typically 20 to 30% too narrow, by our tests."], "caution": "Some of these results are doubtful; see the notes after them.", "structure": {"cell": {"a": 3.263, "c": 9.421}, "sites": [["Mg", "2a", 0, 0, 0], ["C", "2c", "1/3", "2/3", 0.25], ["N", "4f", "1/3", "2/3", 0.1202]], "relaxed_in": "r²SCAN", "starting_structure": "a calculated one from the Alexandria database"}, "values": {"host_band_gap_eV": 4.97, "stable_charges": [0, -1], "transition_levels": [{"charges": "0/-1", "above_valence_band_eV": 4.67, "below_conduction_band_eV": 0.3}], "formation_energy_with_fermi_level_at_valence_band_top_eV": {"0": 1.75, "-1": 6.42, "-2": 11.39}, "formation_energy_with_fermi_level_in_mid_gap_eV": 1.75, "growth_for_these_energies": {"favours_the_defect": "most", "chemical_potentials_from_elements_at_0_K_eV": {"Zn": 0.0, "Mg": -0.95}, "in_equilibrium_with": ["elemental C", "N₂ gas at 1000 K and 1 bar", "elemental Zn"]}, "unpaired_electrons": {"0": 0, "-1": 1}}, "ground_state": {"method": "r²SCAN", "program": "our DFT code", "energy_above_hull_meV_per_atom": 0, "magnetic_order": "none"}, "notes_on_the_results": {"notes": ["Aligned by the mean electrostatic potential, HSE06's valence-band top lies 0.53 eV below r²SCAN's, and its conduction-band bottom 0.26 eV above r²SCAN's, whose gap is 4.18 eV with the supercell's settings. Unless it is said below, a deep level stays put while those edges move, so its depth changes by that edge's shift.", "At a charge of 0, it has 6 N at 2.19 Å, where Mg had 6 N at 2.20 Å. At a charge of −1, with one unpaired electron, it has 6 N at 2.24 to 2.28 Å, where Mg had 6 N at 2.20 Å. At a charge of +1 the defect has the localised hole. 30% of its orbital is on one N, with 28% on another N nearby. The first N's bond to C, of 1.23 Å, hardly changes, its bond to Zn, of 2.19 Å, lengthens by 0.33 Å, and its 2 bonds to Mg, of 2.19 Å, lengthen by 0.02 Å. The N moves 0.18 Å relative to those neighbours.", "The following capture's numbers are only for information, and aren't settled, since the energy of one of its two charges isn't. At a charge of +1 the defect can capture an electron from the conduction-band bottom, which frees 4.60 eV. The atoms then move, by 2.0 amu^½ Å in mass-weighted distance, and give 0.84 eV to phonons, so the emission peaks at 3.77 eV. Of that relaxation, 0.38 eV is the correction for the cell's size, mostly for the ions' polarisation beyond it. The motion and its forces are only those within the cell. By the forces that set off that motion, the phonons' mean energy is 60 meV, and so the Huang–Rhys factor is 14. That makes the band 0.53 eV wide at half its height in the cold, and 0.58 eV at 300 K. The two states' parabolas cross 4.2 eV up, which is the classical barrier to capture without light. Any error in HSE06's gap passes into these energies.", "A hole traps itself beside it by 0.37 eV, and in the perfect crystal by perhaps 0.22 eV, so the defect hardly binds it, and the energy and levels at a charge of +1 aren't counted.", "These numbers aren't settled, and are only for information. With the Fermi level at the valence-band top, the formation energy came out at 1.39 eV at a charge of +1. A localised carrier's energy is from an orbital of the distorted cell without it, and moves with its band edge from r²SCAN to HSE06. Counted from the valence-band top, the runs put the level (+1/0) at 0.37 eV.", "By this method, the last electron at a charge of −1 is bound hardly more deeply, if at all, than one that traps itself in the perfect crystal, which gains 0.70 eV with its self-interaction avoided. So it may belong or pass to the host, and that charge may not be stable. An electron that might trap itself beside it wasn't sought. Only the nearest neighbours are listed, so longer bonds may be left out. HSE06 often makes so wide a gap too narrow, by a few tenths of an eV or, in the widest, by over 2 eV, so levels may lie further from one edge or both than is given, and one just inside the true gap may be missed. The edges' error also passes into the formation energies of charged states, and of those with a shallow or localised carrier.", "Another form of this crystal is 1 meV per atom lower, so this one may be unstable to a distortion that this supercell can't hold."], "on_the_method": {"known_error": "This sort of defect wasn't checked systematically, but donors' levels deeper than 0.1 eV were 0.4 eV from measured ones on average, and anion vacancies' 0.6 eV; formation energies were 0.5 eV off for Schottky and Frenkel pairs, nearly all in halides, and a like calculation of neutral oxygen vacancies was 0.8 eV off."}}, "run_times": {"this_property": ["Our DFT code, r²SCAN single point (8 atoms, 147 k-points): 5 s on 4 vCPUs (AMD EPYC).", "Our DFT code, HSE06 single point (8 atoms, 72 k-points): 5 s on 16 vCPUs (Intel Xeon).", "Our DFT code, r²SCAN single point with band energies (8 atoms, 243 k-points, bands at 4 k-points): 3 s on 4 vCPUs (AMD EPYC).", "Our DFT code, r²SCAN DFPT Γ-point phonons, permittivity and Born charges with their ground state (8 atoms, 147 k-points, further k-points of its own for the field's response): 25 s on 4 vCPUs (AMD EPYC).", "pydefect, finite-size charge corrections, 15 runs: 2 to 4 s each on 4 vCPUs (AMD EPYC), summing to 45 s.", "Its runs, timed or not, include those on the perfect crystal, and any on an element, but not those behind its hull of competing phases."]}}